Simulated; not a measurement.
{"formula": "LaB6", "space_group": "Pm-3m", "property": "the elastic constants, and the bulk, shear and Young's moduli", "method": {"name": "small strains, starting from the crystal as relaxed in revTPSS", "program": "VASP 6.6.1", "run_in": "revTPSS", "as_run": ["VASP strained the relaxed crystal, in revTPSS."], "in_general": "The cell is strained slightly along each independent direction, its atoms are relaxed, and the elastic constants are read from the stresses, in the ground state's own method and magnetic order. The moduli are Hill's means for a dense polycrystal at 0 K. They say how a perfect crystal gives at first, and nothing of when it yields or breaks. Our DFT code, VASP or ABINIT gives the forces and stresses, and our own scripts fit the constants to them. Outside our DFT code they also relax the atoms, and they correct VASP's stress for its cutoff."}, "notes": ["VASP strained the relaxed crystal, in revTPSS."], "structure": {"cell": {"a": 4.135}, "sites": [["La", "1a", 0, 0, 0], ["B", "6f", 0.1995, 0.5, 0.5]], "relaxed_in": "revTPSS", "starting_structure": "a measured one from the Crystallography Open Database"}, "values": {"bulk_modulus_in_GPa": 180, "shear_modulus_in_GPa": 136, "Young's_modulus_in_GPa": 326}, "notes_on_the_results": {"notes": ["Elastic constants in GPa (atoms relaxed under strains of about 2%): C₁₁ = 489, C₁₂ = 25.8, C₄₄ = 93.9.", "A polycrystal, by Hill's mean: bulk modulus 180 GPa, shear modulus 136 GPa, Young's modulus 326 GPa, Poisson's ratio 0.20."]}, "run_times": {"this_calculation": ["The learned potential PET-OMat, finite-difference Hessian to precondition DFT's relaxation, 2 runs (7 atoms): 9 to 10 s each on 4 vCPUs (AMD EPYC).", "VASP, revTPSS relaxation in a fixed cell for the elastic constants, 2 runs (7 atoms, 16×16×16 k-mesh, 3 steps): 5.0 to 6.6 min each on 16 vCPUs.", "Together these used 3.1 vCPU-hours."]}}